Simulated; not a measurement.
{"formula": "Yb2Co12P7", "space_group": "P-6", "property": "electric field gradients and quadrupole couplings", "method": {"name": "r²SCAN", "program": "dft", "known_error": "In our tests on 74 crystals, none a known magnet or with a U, 83 quadrupole couplings lay typically 10% from the measured ones, but small ones can be far off, and in four salts with nearly degenerate d orbitals Fe's Mössbauer splittings were mostly 1.6 to 3 times too large."}, "notes": ["The gradients are for atoms at rest. Vzz is the tensor's principal value of largest size. A coupling is the size of eQVzz/h, for the isotope's tabulated quadrupole moment Q (Stone, IAEA, INDC(NDS)-0833, 2021). A site's number counts its element's sites in the structure's order.", "Spin–orbit coupling is left out, which can move the gradients at and beside Yb. In our tests it moved some heavy elements' by next to nothing, and Bi's in Bi₂Se₃ by over half.", "The gradients are those of the magnetic state, whose order, uneven filling of the orbitals or slight distortion can give a site a gradient or an asymmetry that the structure's symmetry forbids. Where it makes a site's atoms differ, the largest is given. An NQR line leaves out the hyperfine field of that order, which would split it.", "The remaining notes are on the crystal's structure and ground state.", "r²SCAN binds trivalent Yb too weakly, by about 0.6 eV for each Yb atom beyond its usual error, and divalent YbCl₂ by 0.4, in our tests against measurement. It also puts Yb's filled 4f levels too high, which narrows the gap of a compound of divalent Yb or closes it.", "r²SCAN can give a metal moments that are too large, or that the real one lacks, and can choose the wrong order."], "caution": "Some of these results are doubtful; see the notes after them.", "values": {"sites": {"Yb1": {"Vzz_1e21_V_per_m2": null}, "Yb2": {"Vzz_1e21_V_per_m2": null}, "Co1": {"Vzz_1e21_V_per_m2": -2.8, "asymmetry": 0.61, "Vzz_axis": "at right angles to c", "isotope": "59Co", "quadrupole_coupling_size_MHz": 28.5, "highest_NQR_line_MHz": 5.87}, "Co2": {"Vzz_1e21_V_per_m2": -2.36, "asymmetry": 0.46, "Vzz_axis": "at right angles to c (towards a neighbouring P)", "isotope": "59Co", "quadrupole_coupling_size_MHz": 23.9, "highest_NQR_line_MHz": 5.02}, "Co3": {"Vzz_1e21_V_per_m2": -1.83, "asymmetry": 0.42, "Vzz_axis": "at right angles to c", "isotope": "59Co", "quadrupole_coupling_size_MHz": 18.6, "highest_NQR_line_MHz": 3.92}, "Co4": {"Vzz_1e21_V_per_m2": -4.72, "asymmetry": 0.86, "Vzz_axis": "at right angles to c (towards a neighbouring P)", "isotope": "59Co", "quadrupole_coupling_size_MHz": 48.0, "highest_NQR_line_MHz": 9.47}, "P1": {"Vzz_1e21_V_per_m2": 4.34, "asymmetry": 0.0}, "P2": {"Vzz_1e21_V_per_m2": -2.57, "asymmetry": 0.01}, "P3": {"Vzz_1e21_V_per_m2": 0.34, "asymmetry": 0.15}}}, "structure": {"cell": {"a": 8.9, "c": 3.588}, "sites": [["Yb", "1a", 0, 0, 0], ["Yb", "1d", "1/3", "2/3", 0.5], ["Co", "3j", 0.0934, 0.3909, 0], ["Co", "3j", 0.3931, 0.2167, 0], ["Co", "3k", 0.0513, 0.7649, 0.5], ["Co", "3k", 0.5459, 0.1225, 0.5], ["P", "1e", "2/3", "1/3", 0], ["P", "3j", 0.0808, 0.6339, 0], ["P", "3k", 0.2612, 0.0432, 0.5]], "relaxed_in": "r²SCAN", "starting_structure": "a measured one from the Crystallography Open Database"}, "ground_state": {"method": "r²SCAN", "program": "dft", "energy_above_hull_meV_per_atom": 0, "magnetic_order": "ferromagnetic"}, "notes_on_the_results": {"notes": ["In 10²¹ V/m², Vzz comes out as −0.78 (asymmetry 0.00) at Yb1 and −7.98 (asymmetry 0.00) at Yb2. That isn't given as a value, since the f shell may be partly filled, and this calculation can't be relied on for which of its orbitals are filled.", "By Löwdin's projections, Co1's d orbitals hold 7.97 electrons, and dxy + dx²−y² − (dxz + dyz)/2 − dz² is −0.02, with z along the axis of Vzz; Co2's d orbitals hold 8.02 electrons, and dxy + dx²−y² − (dxz + dyz)/2 − dz² is −0.02, with z along the axis of Vzz; Co4's d orbitals hold 7.88 electrons, and dxy + dx²−y² − (dxz + dyz)/2 − dz² is −0.08, with z along the axis of Vzz. These counts move charge from anions to cations, so they compare only between sites with like neighbours, and to about 0.03 electron. A positive imbalance makes Vzz more positive, but uneven p orbitals, which aren't counted, often outweigh it.", "At P1, P2 and P3, a coarser mesh of k-points may change the gradient by up to a quarter, or by 0.04 × 10²¹ V/m² where it is small.", "Where the asymmetry is near 1, Vzz's sign and axis say little.", "The remaining notes are on the crystal's structure and ground state.", "Spin–orbit coupling takes the ground state's density of states at the Fermi level from 0.46 to 0.76 per eV per atom. So large a change may come from a sharp peak, and is then unreliable."]}, "run_times": {"this_property": ["r²SCAN single point with electric field gradients, 2 runs (21 atoms, spin-polarised): 4.8 min (504 k-points) and 8.2 min (882 k-points) on 16 vCPUs (AMD EPYC).", "r²SCAN single point (21 atoms, 504 k-points, spin-polarised): 6.0 min on 16 vCPUs (Intel Xeon).", "Together these used 5.1 vCPU-hours."]}}